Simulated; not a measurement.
{"formula": "Sr4AgSn3", "space_group": "Pmm2", "property": "relaxed structure and formation energy", "method": {"name": "r²SCAN", "program": "dft", "known_error": "On alloys and other crystals with few anions or none in our tests, it missed measured formation enthalpies by 0.05 eV per atom and volumes by 1.5% on average. Its competing phases and elements may have used any of our builds. Put on one zero, their energies agreed within 0.13 meV per atom in nine of ten, but about one magnetic run in fifty ended in another state."}, "notes": ["A learned potential took the relaxation's first steps, and DFT finished it. No distortion of lower symmetry was looked for, except any that an order of spins or orbitals brings, so the crystal may be unstable against one.", "The values with spin–orbit coupling rest on a further run, with no atom moved and the spins started along c. All the others leave it out.", "The hull is built from a list of measured and predicted phases of these elements, in the same method. Most of those were relaxed by a learned potential and then loosely by DFT, which in a few left the potential's cell as it was.", "In our tests the cohesive energies of 22 transition metals missed by 0.4 eV per atom on average, and a compound carries its elements' errors in proportion.", "The states at the Fermi level are averaged over about 0.1 eV.", "A label such as Sr1 counts that element's sites, in the structure's order.", "The formation energy is relative to fcc Sr (ferromagnetic in r²SCAN, unlike the real metal; the moments lower that metal by about 8 meV per Sr atom), fcc Ag and grey Sn.", "Our list of phases has no other structure of this formula, so none was compared.", "r²SCAN puts grey tin, the reference for Sn, about 0.1 eV per atom too far below white tin, the metal (against the real difference in Mehl et al., arXiv:2010.07168). So a metal's formation energy can be about 0.1 eV too high for each Sn atom, as our fit to measured intermetallics also finds, with a wide scatter. That changes its energy above the hull only where elemental Sn is a competing phase."], "caution": "Some of these results are doubtful; see the notes after them.", "values": {"formation_energy_eV_per_atom": -0.636, "energy_above_hull_meV_per_atom": 62, "cohesive_energy_eV_per_atom": 3.12, "band_gap_eV": 0.0, "states_at_fermi_level_per_eV_per_atom": 0.4, "unenhanced_sommerfeld_coefficient_mJ_per_K2_per_mol_of_atoms": 0.95, "density_g_per_cm3": 4.89, "volume_Å3_per_atom": 34.61, "magnetic_order": "ferromagnetic", "kind_of_order_is_decided_in_this_method": false, "net_moment_μB_per_formula_unit": 0.72, "formation_energy_with_spin_orbit_eV_per_atom": -0.638, "band_gap_with_spin_orbit_eV": 0.0, "states_at_fermi_level_with_spin_orbit_per_eV_per_atom": 0.41, "dimensions_of_bonding": 3, "is_polar": true, "nearest_neighbours_Å": {"Ag–Sn": 2.81, "Sn–Sn": 2.97, "Sr–Ag": 3.41, "Sr–Sn": 3.44}, "neighbours": {"Sr1": "6 Sn (4 at 3.49 and 2 at 3.61 Å), 1 Ag at 3.51 Å and 6 Sr (2 at 4.12 and 4 at 4.32 Å)", "Sr2": "2 Ag at 3.41 Å, 5 Sn (1 at 3.47 and 4 at 3.49 Å) and 6 Sr (2 at 3.96 and 4 at 4.35 Å)", "Sr3": "7 Sn (1 at 3.48, 4 at 3.49 and 2 at 3.60 Å) and 6 Sr (2 at 4.12 and 4 at 4.35 Å)", "Sr4": "3 Sn (1 at 3.44 and 2 at 3.46 Å), 4 Ag at 3.51 Å and 6 Sr (2 at 3.96 and 4 at 4.32 Å)", "Ag": "2 Sn at 2.81 Å (112° apart) and 7 Sr (2 at 3.41 and 5 at 3.51 Å)", "Sn1 and Sn3": "2 Sn at 2.97 Å (104° apart) and 7 Sr at 3.44 to 3.61 Å", "Sn2": "2 Ag at 2.81 Å (112° apart) and 7 Sr (2 at 3.46, 1 at 3.48 and 4 at 3.49 Å)"}, "lowest_mixture_of_other_formulas": [{"formula": "Sr2Sn", "space_group": "Pnma", "share_of_atoms": 0.375, "formation_energy_eV_per_atom": -0.753, "structure_is_from": "the Materials Project"}, {"formula": "SrAgSn", "space_group": "Imm2", "share_of_atoms": 0.375, "formation_energy_eV_per_atom": -0.578, "structure_is_by_analogy": true}, {"formula": "SrSn", "space_group": "Cmcm", "share_of_atoms": 0.25, "formation_energy_eV_per_atom": -0.795, "structure_is_from": "the Materials Project"}], "energy_above_that_mixture_meV_per_atom": 62}, "structure": {"cell": {"a": 4.674, "b": 4.957, "c": 11.949}, "sites": [["Sr", "1a", 0, 0, 0], ["Sr", "1b", 0, 0.5, 0.4901], ["Sr", "1c", 0.5, 0, 0.7165], ["Sr", "1d", 0.5, 0.5, 0.223], ["Ag", "1a", 0, 0, 0.294], ["Sn", "1b", 0, 0.5, 0.7808], ["Sn", "1c", 0.5, 0, 0.425], ["Sn", "1d", 0.5, 0.5, 0.9347]], "relaxed_in": "r²SCAN", "before_relaxation": {"source": "a calculated one from the Alexandria database", "space_group": "Pmm2", "cell": {"a": 4.644, "b": 4.962, "c": 12.108}, "sites": [["Sr", "1a", 0, 0, 0], ["Sr", "1b", 0, 0.5, 0.4914], ["Sr", "1c", 0.5, 0, 0.7152], ["Sr", "1d", 0.5, 0.5, 0.2221], ["Ag", "1a", 0, 0, 0.2882], ["Sn", "1b", 0, 0.5, 0.7794], ["Sn", "1c", 0.5, 0, 0.4272], ["Sn", "1d", 0.5, 0.5, 0.9348]]}}, "notes_on_the_results": {"notes": ["The magnetic order is undecided, since no order with opposed spins was tried. DFT often gives a metal weak moments that the real one lacks, so this one's may not be real."]}, "run_times": {"relaxation_and_ground_state": ["The learned potential PET-MAD, first guess at the structure, which DFT may not use (8 atoms): 10 s on 4 vCPUs (Intel Xeon).", "r²SCAN single point, 5 runs (8 atoms): from 18 s (120 k-points, light settings) to 34 s (32 k-points, spin-polarised) on 4 vCPUs (AMD EPYC), summing to 2.2 min.", "r²SCAN single point (8 atoms, 336 k-points, spin-polarised): 26 s on 16 vCPUs (AMD EPYC).", "r²SCAN relaxation, 2 runs (8 atoms, 128 k-points): 13 s (4 steps) and 25 s (spin-polarised, 5 steps) on 16 vCPUs (AMD EPYC).", "r²SCAN single point with band energies (8 atoms, 336 k-points, bands at 158 k-points, spin-polarised): 37 s on 16 vCPUs (AMD EPYC).", "r²SCAN single point with density of states (8 atoms, 72 k-points, 576-point k-mesh for the density of states, spin-polarised): 21 s on 16 vCPUs (AMD EPYC).", "r²SCAN+SOC single point with density of states (8 atoms, 72 k-points, 576-point k-mesh for the density of states): 63 s on 16 vCPUs (AMD EPYC).", "Together these used 59 vCPU-minutes."]}}